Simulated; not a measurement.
{"formula": "Sr2AgAl3Ge4", "space_group": "P-4m2", "property": "relaxed structure and formation energy", "method": {"name": "r²SCAN", "program": "dft", "known_error": "On alloys and other crystals with few anions or none in our tests, it missed measured formation enthalpies by 0.05 eV per atom and volumes by 1.5% on average. Its competing phases and elements may have used any of our builds. Put on one zero, their energies agreed within 0.13 meV per atom in nine of ten, but about one magnetic run in fifty ended in another state."}, "notes": ["A learned potential took the relaxation's first steps, and DFT finished it. No distortion of lower symmetry was looked for, except any that an order of spins or orbitals brings, so the crystal may be unstable against one.", "The hull is built from a list of measured and predicted phases of these elements, in the same method. Most of those were relaxed by a learned potential and then loosely by DFT, which in a few left the potential's cell as it was.", "In our tests the cohesive energies of 22 transition metals missed by 0.4 eV per atom on average, and a compound carries its elements' errors in proportion.", "The states at the Fermi level are averaged over about 0.1 eV.", "A label such as Al1 counts that element's sites, in the structure's order.", "The formation energy is relative to fcc Sr (ferromagnetic in r²SCAN, unlike the real metal; the moments lower that metal by about 8 meV per Sr atom), fcc Ag, fcc Al and diamond Ge.", "Our list of phases has no other structure of this formula, so none was compared."], "values": {"formation_energy_eV_per_atom": -0.361, "energy_above_hull_meV_per_atom": 96, "cohesive_energy_eV_per_atom": 3.64, "band_gap_eV": 0.0, "states_at_fermi_level_per_eV_per_atom": 0.19, "unenhanced_sommerfeld_coefficient_mJ_per_K2_per_mol_of_atoms": 0.45, "density_g_per_cm3": 5.03, "volume_Å3_per_atom": 21.63, "magnetic_order": "none", "dimensions_of_bonding": 3, "is_polar": false, "nearest_neighbours_Å": {"Al–Ge": 2.51, "Ag–Ge": 2.7, "Sr–Ge": 3.41}, "neighbours": {"Sr": "8 Ge (4 at 3.41 and 4 at 3.46 Å), 2 Ag at 3.48 Å and 6 Al (2 at 3.48 and 4 at 3.50 Å) [1 more Ge at 4.03 Å]", "Ag": "4 Ge at 2.70 Å, 4 Al at 3.24 Å and 4 Sr at 3.48 Å", "Al1": "4 Ge at 2.70 Å, 4 Ag at 3.24 Å and 4 Sr at 3.48 Å", "Al2": "5 Ge (1 at 2.51 and 4 at 2.60 Å) and 4 Sr at 3.50 Å", "Ge1 and Ge2": "4 Al at 2.60 Å, 4 Ge at 3.24 Å and 4 Sr at 3.41 Å", "Ge3": "3 Al (1 at 2.51 and 2 at 2.70 Å), 2 Ag at 2.70 Å and 4 Sr at 3.46 Å [1 more Sr at 4.03 Å]"}, "lowest_mixture_of_other_formulas": [{"formula": "SrAl2Ge2", "space_group": "P-3m1", "share_of_atoms": 0.75, "formation_energy_eV_per_atom": -0.489, "structure_is_from": "the Materials Project"}, {"formula": "SrAg2Ge2", "space_group": "I4/mmm", "share_of_atoms": 0.25, "formation_energy_eV_per_atom": -0.362, "structure_is_from": "the Materials Project"}], "energy_above_that_mixture_meV_per_atom": 96}, "structure": {"cell": {"a": 4.587, "c": 10.28}, "sites": [["Sr", "2g", 0, 0.5, 0.2544], ["Ag", "1a", 0, 0, 0], ["Al", "1b", 0.5, 0.5, 0], ["Al", "2g", 0, 0.5, 0.6184], ["Ge", "1c", 0.5, 0.5, 0.5], ["Ge", "1d", 0, 0, 0.5], ["Ge", "2g", 0, 0.5, 0.8621]], "relaxed_in": "r²SCAN", "before_relaxation": {"source": "a calculated one from the Alexandria database", "space_group": "P-4m2", "cell": {"a": 4.617, "c": 10.377}, "sites": [["Sr", "2g", 0, 0.5, 0.2508], ["Ag", "1a", 0, 0, 0], ["Al", "1b", 0.5, 0.5, 0], ["Al", "2g", 0, 0.5, 0.6214], ["Ge", "1c", 0.5, 0.5, 0.5], ["Ge", "1d", 0, 0, 0.5], ["Ge", "2g", 0, 0.5, 0.8641]]}}, "notes_on_the_results": {"notes": ["No moments survive from a start with parallel spins."]}, "run_times": {"relaxation_and_ground_state": ["The learned potential PET-MAD, first guess at the structure, which DFT may not use (10 atoms): 12 s on 4 vCPUs (AMD EPYC).", "r²SCAN single point, 4 runs (10 atoms): from 10 s (144 k-points, light settings) to 23 s (432 k-points) on 4 vCPUs (AMD EPYC), summing to 62 s.", "r²SCAN relaxation, 2 runs (10 atoms): 10 s (192 k-points, 5 steps) and 15 s (432 k-points, 6 steps) on 16 vCPUs (AMD EPYC).", "r²SCAN single point with band energies (10 atoms, 196 k-points, bands at 121 k-points): 14 s on 16 vCPUs (AMD EPYC).", "Together these used 15 vCPU-minutes."]}}